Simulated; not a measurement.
{"title": "Selective deposition: binding and first reactions of aniline on bare Pt(111)", "notation": "A star marks what is bound to the surface.", "series": [{"series": "Selective deposition: aniline on each surface", "what_changes": "the surface"}, {"series": "Selective deposition: each inhibitor on bare Pt(111)", "what_changes": "the inhibitor"}], "method": {"slab": "The slab was cut from the bulk crystal, with 4 atomic layers. The lowest 2 are held at the bulk's places. For this record DFT relaxed all but the 32 held atoms of the slab's 64 (Pt₆₄), in a periodic cell of 11.10 by 11.10 Å at 120° (1.07 nm²) that is 27.5 Å high.", "dft": "Plane-wave PAW DFT, with a cutoff of 570 eV (around which the plane waves fade out), a 3×3 mesh of k-points centred on Γ, Gaussian smearing of 0.2 eV and a dipole correction. Each gas is one molecule in a box, at the same cutoff. Structures were converged on r²SCAN+rVV10's own forces, to 0.03 eV/Å unless a doubt says otherwise, by our optimiser, in which a learned potential only chooses the next point. Each energy is then a single point with a search for lower electronic states, magnetic ones included. The values in optB88-vdW, rev-vdW-DF2 and RPBE are such single points on r²SCAN+rVV10's structures, and not those methods' own minima or saddles. RPBE has no dispersion term, so can put a state that dispersion binds, as it does a large adsorbed molecule, far too high. The values on a finer k-mesh are single points on the same structures.", "search_for_poses": "Poses of the whole molecule were proposed by the learned potential PET-MAD-S 1.6.0 and another learned potential, from 240 starts and by brief heating. DFT relaxed 6 of the lowest. The bound state is the lowest that stayed whole, of those and of the reactions' own starts, and a lower one may exist.", "search_for_reactions": "The sorts of reaction were chosen by rule, from the molecule's groups and the face's sites. Each was searched with the potential PET-MAD (PET-MAD-S 1.6, learned from r²SCAN without spin), with D3(BJ) added, from many docked starts at a few sites of each kind and from the lowest poses, by climbing from half-made bonds and by driving them. DFT followed the likeliest paths of the likeliest sorts, going by their tops and by how firmly their products are held. A product is its own path's, and a lower one may lie at another site. A saddle has a negative curvature in DFT, and was followed down on both sides. No barrier was searched for between the gas, the bound state and a path's own start. A lower path, or another reaction altogether, may exist.", "warnings": "The optimiser's points go through the program's interface for dynamics, which can warn of a trajectory's energy whenever the search jumps to an unrelated structure. A real change of electronic state at a given structure shows against its single point, and is then listed as a doubt.", "states": "All of these are r²SCAN+rVV10's, unless a key names another method. An atom's number is its place in the cell, and a bonded neighbour is any atom within about 1.3 times the sum of the covalent radii, which at a saddle can be a mere contact. Energies count from the surface before the step, with any arriving gas far away. An imaginary wavenumber is from DFT's curvature along a direction that the optimiser's model gave, so its size is a lower limit. Atoms' moments are Hirshfeld's. Where a molecule has no bound empty level, its LUMO is a state of its box. A d band's centre is taken from 10 eV below the Fermi level to 5 eV above. The dipole is the whole cell's, and is positive where its positive end is on top. Lists of vibrations hold the other atoms still, and so can give a smaller imaginary one. Positions are those of the molecule and the atoms that hold it, with the vacuum along +z."}, "known_errors": ["This method's transition states missed our check against measurements: r²SCAN+rVV10 put 18 of 19, mostly of small molecules on silicon and metals, lower against the gas than experiments do, and was off by 0.38 eV on average (76% of their mean size, or 3.7 decades in a rate at 250 °C), and rev-vdW-DF2 by 0.30 eV (59%). A second check judged r²SCAN+rVV10's mean errors by pass marks that we fixed beforehand. Its measurements are mostly of small molecules, and its desorptions mostly of weakly bound ones, near 200 K. The 55 free-energy barriers to desorption from metals were 22% off, mostly too high, which passes, but is no better than guessing one value for all (rev-vdW-DF2 was 30% off, mostly too low, and misses). Without Au and Ag r²SCAN+rVV10's error is 32%, which would miss. The 31 on bare oxides and graphite were 18% off, which passes (rev-vdW-DF2 was 29% off, and misses). The 20 prefactors of desorption were 1.5 decades off, mostly too high, which only just passes, but is no better than guessing one value for all. The 16 free-energy barriers to a first reaction on metals were 26% off, mostly too low, which misses (rev-vdW-DF2 was 26% off, mostly too low, and misses). The 14 free-energy barriers to a layer's decomposition on metals were 51% off, mostly too high, which misses, and is no better than guessing one value for all (rev-vdW-DF2 was 50% off, and misses). The worst was four times too high, in a perfect layer that left its fragments no free site, and 3 more layers gave no value. The 10 chances that a precursor reacts at a collision were 4.2 decades off, too high in 8, which misses, and is no better than guessing one value for all (rev-vdW-DF2 was 4.0 decades off, too high in 8, and misses). About half of those references are our estimates from the dose that saturates a face, whereas the calculation is for its best site. The 12 chances that H₂ or CH₄ reacts at a collision with a metal were 1.6 decades off, too high in 12, which passes (rev-vdW-DF2 was 1.0 decades off, too high in 10, and passes). The 43 full layers' densities were 27% off, which misses. On metals the outcome was right for 42 of 43 molecules that react on heating, and 18 of 27 that leave whole, which misses. Another 5 of its slowest cases hadn't ended. No rate was checked for a precursor of Mo, Ru or Hf, on a native oxide, or for any precursor on a layer.", "In r²SCAN+rVV10, 39 bound states moved by 0.02 eV on average (1% of the binding), and by 0.2 eV at most. The tops of 34 fastest reactions moved by 0.11 eV (11% of the barrier): four were lower by 0.1 to 0.5 eV, and three were higher, the worst by 0.8 and 1.2 eV. Once a slower reaction's top fell by 0.5 eV, which made it the fastest. Both searches share their potentials and their rules for sites, so they can miss the same path.", "Outside the rates, energies are electronic ones, extrapolated to no smearing, with no zero-point, thermal or entropy terms and no spin–orbit coupling. They hold for this slab and coverage, and the slab's size wasn't varied for this case.", "The face is one ideal slab, without steps, defects or impurities other than any that its description names, and it carries one such molecule in each cell.", "These are calculated steps on ideal slabs, and no forecast of whether or where a film grows, even where the methods agree. A rule that we built on such steps called 22 of 50 published cases of selective deposition rightly (44%), where always saying “no selectivity” gets 25."], "doubts": ["Some of these results are doubtful; see the notes after them."], "binding": {"value": {"quantity": "adsorption energy, which is negative where it binds. With its sign turned it's the barrier to desorption, if none lies in the way of adsorption", "eV": {"r²SCAN+rVV10": -2.67, "optB88-vdW": -2.0, "rev-vdW-DF2": -2.17, "RPBE": -0.18, "r²SCAN+rVV10 on a finer k-mesh": -2.73}, "agreement": "The slab's 3 methods with dispersion agree on the sign, and span 0.67 eV, or 25% of r²SCAN+rVV10's value. RPBE, without dispersion, has the same sign as r²SCAN+rVV10."}, "relaxed_poses_above_the_lowest_in_r²SCAN+rVV10_eV": "0.00, 0.11, 0.11, 0.11, 0.11, 0.24. These are the relaxations' own energies, before any search for a lower magnetic state.", "held_by": "6 bonds between its C and the face's Pt", "shortest_distances_Å": {"its C to the face's Pt": 2.14}, "its_most_stretched_bond": "C–C, by 7%", "states": {"the surface alone": {"bonded_neighbours_Å": {"Pt54": "9 Pt at 2.78 to 2.79", "Pt61": "9 Pt at 2.78 to 2.79"}, "bader_charges_e": {"Pt54": -0.05, "Pt61": -0.05}, "work_function_eV": 5.82, "d_band_centres_from_the_fermi_level_eV": {"Pt54": -2.42, "Pt61": -2.42}, "dipole_e_Å": 0.0}, "the free molecule": {"bonded_neighbours_Å": {"N65": "H72 1.01, H73 1.01, C66 1.39", "C67": "H74 1.08, C68 1.39, C66 1.40", "C70": "H77 1.08, C71 1.39, C69 1.39"}, "bader_charges_e": {"N65": -1.15, "C67": -0.02, "C70": -0.01}, "homo_lumo_gap_eV": {"r²SCAN+rVV10": 4.29}}, "the bound molecule": {"bonded_neighbours_Å": {"Pt54": "C67 2.14, 9 Pt at 2.77 to 2.89", "Pt61": "C70 2.14, 9 Pt at 2.77 to 2.90", "N65": "H72 1.01, H73 1.01, C66 1.35", "C67": "H74 1.09, C66 1.47, C68 1.47, Pt54 2.14", "C70": "H77 1.09, C69 1.47, C71 1.48, Pt61 2.14"}, "bader_charges_e": {"Pt54": 0.04, "Pt61": 0.04, "N65": -1.19, "C67": -0.02, "C70": -0.01, "sum over the atoms from the gas": 0.3}, "work_function_eV": 4.28, "dipole_e_Å": 0.91}}, "vibrations": {"method": "r²SCAN+rVV10, harmonic, with imaginary wavenumbers written as negative", "moving_atoms": "C6H7N", "zero_point_energy_less_the_reactants_eV": 0.01, "wavenumbers_per_cm": [3577, 3469, 3146, 3136, 3114, 3083, 3076, 1648, 1488, 1447, 1402, 1398, 1325, 1311, 1282, 1165, 1117, 1083, 1007, 966, 951, 929, 917, 881, 860, 849, 755, 670, 644, 579, 561, 529, 509, 476, 414, 389, 363, 339, 179, 168, 141, 95]}, "positions_Å": "Pt49 0.05 6.31 12.86; Pt50 -1.43 8.95 12.90; Pt54 1.39 8.81 12.96; Pt61 -2.72 6.43 12.96; N65 1.74 6.44 15.66; C66 0.64 7.02 15.13; C67 0.65 8.48 14.93; C68 -0.69 9.09 14.94; C69 -1.90 8.33 14.94; C70 -1.90 6.86 14.89; C71 -0.55 6.24 14.92; H72 1.81 5.44 15.57; H73 2.62 6.92 15.49; H74 1.38 8.99 15.56; H75 -0.74 10.13 15.25; H76 -2.81 8.82 15.26; H77 -2.64 6.38 15.53; H78 -0.52 5.22 15.28"}, "notes_on_the_binding": ["r²SCAN+rVV10 on a finer k-mesh's values are less sure, since the program warned of the bound molecule (unconfirmed nonmagnetic state).", "In r²SCAN+rVV10 on a finer k-mesh the atoms' moments differ much from r²SCAN+rVV10's in the surface alone."], "reactions": [{"sort": "scission of its N–H bond", "equation": "aniline → NHPh* + H*, by N–H scission", "reacting_bonds": {"where_the_path's_search_began": "over one Pt atom", "bonds_to_break": ["N65–H72"], "pairs_that_the_search_drew_together": ["H72–Pt60", "N65–Pt60"]}, "outcome": "One saddle was found on the path.", "doubts": ["Some of these results are doubtful; see the notes after them."], "values": [{"quantity": "barrier, from the bound molecule to the highest saddle", "eV": {"r²SCAN+rVV10": 1.08, "optB88-vdW": 1.14, "rev-vdW-DF2": 1.06, "RPBE": 1.26, "r²SCAN+rVV10 on a finer k-mesh": 1.05}, "agreement": "The slab's 3 methods with dispersion span 0.08 eV, or 7% of r²SCAN+rVV10's value."}, {"quantity": "energy of the highest saddle, from the reactants apart", "eV": {"r²SCAN+rVV10": -1.59, "optB88-vdW": -0.86, "rev-vdW-DF2": -1.11, "RPBE": 1.07, "r²SCAN+rVV10 on a finer k-mesh": -1.68}, "agreement": "The slab's 3 methods with dispersion agree on the sign, and span 0.73 eV, or 46% of r²SCAN+rVV10's value. RPBE, without dispersion, has the opposite sign to r²SCAN+rVV10."}, {"quantity": "reaction energy with all the products on the surface, from the reactants apart", "eV": {"r²SCAN+rVV10": -2.05, "optB88-vdW": -1.27, "rev-vdW-DF2": -1.47, "RPBE": 0.66, "r²SCAN+rVV10 on a finer k-mesh": -2.15}, "agreement": "The slab's 3 methods with dispersion agree on the sign, and span 0.78 eV, or 38% of r²SCAN+rVV10's value. RPBE, without dispersion, has the opposite sign to r²SCAN+rVV10."}], "notes": ["r²SCAN+rVV10 on a finer k-mesh's values are less sure, since the program warned of the path's start, the saddle and the path's end (unconfirmed nonmagnetic state).", "In r²SCAN+rVV10 on a finer k-mesh the atoms' moments differ much from r²SCAN+rVV10's in the surface before the step."], "states": [{"state": "the path's start", "is": "a minimum", "energy_eV": -2.55, "lengths_Å": {"N65–H72": 1.02, "H72–Pt60": 2.66, "N65–Pt60": 2.22}, "bonded_neighbours_Å": {"Pt60": "N65 2.22, 9 Pt at 2.72 to 2.93", "N65": "H73 1.02, H72 1.02, C66 1.44, Pt60 2.22", "H72": "N65 1.02"}, "bader_charges_e": {"Pt60": 0.08, "N65": -1.05, "H72": 0.43, "sum over the atoms from the gas": 0.22}, "work_function_eV": 3.9, "dipole_e_Å": 1.13, "other_bonds_since_the_reactants": "Pt57–C66, Pt57–C71, Pt58–C70, Pt61–C67, Pt62–C68 and Pt62–C69 formed"}, {"state": "the saddle", "is": "a saddle", "energy_eV": -1.59, "lengths_Å": {"N65–H72": 1.55, "H72–Pt60": 2.44, "N65–Pt60": 2.13}, "imaginary_wavenumber_per_cm": 854, "bonded_neighbours_Å": {"Pt60": "N65 2.13, 9 Pt at 2.76 to 2.88", "N65": "H73 1.02, C66 1.41, Pt60 2.13", "H72": "Pt56 1.67"}, "bader_charges_e": {"Pt60": 0.15, "N65": -1.0, "H72": 0.23, "sum over the atoms from the gas": 0.11}, "work_function_eV": 4.3, "dipole_e_Å": 0.9, "other_bonds_since_the_reactants": "Pt56–H72, Pt57–C66, Pt57–C71, Pt58–C70, Pt61–C67, Pt62–C68 and Pt62–C69 formed"}, {"state": "the path's end", "is": "a minimum", "energy_eV": -2.05, "lengths_Å": {"N65–H72": 2.99, "H72–Pt60": 3.24, "N65–Pt60": 2.11}, "bonded_neighbours_Å": {"Pt60": "N65 2.11, 9 Pt at 2.75 to 2.90", "N65": "H73 1.02, C66 1.37, Pt60 2.11", "H72": "Pt56 1.54"}, "bader_charges_e": {"Pt60": 0.18, "N65": -0.99, "H72": 0.01, "sum over the atoms from the gas": -0.05}, "work_function_eV": 4.53, "dipole_e_Å": 0.76, "other_bonds_since_the_reactants": "Pt56–H72, Pt57–C66, Pt57–C71, Pt58–C70, Pt61–C67, Pt62–C68 and Pt62–C69 formed"}], "vibrations_at_its_top": {"method": "r²SCAN+rVV10, harmonic, with imaginary wavenumbers written as negative", "moving_atoms": "C6H7N", "zero_point_energy_less_the_reactants_eV": -0.2, "wavenumbers_per_cm": [3448, 3152, 3140, 3137, 3087, 3070, 1448, 1403, 1399, 1358, 1317, 1291, 1279, 1160, 1158, 1137, 1086, 996, 973, 944, 922, 910, 892, 875, 844, 840, 732, 694, 652, 578, 563, 529, 500, 466, 443, 379, 354, 326, 229, 174, 166, -860]}, "positions_Å": {"the saddle": "Pt56 4.13 3.95 12.90; Pt57 5.46 6.38 12.76; Pt58 4.18 8.79 13.01; Pt60 6.94 3.97 12.89; Pt61 8.36 6.44 12.86; Pt62 7.01 8.92 12.93; N65 6.35 4.58 14.84; C66 6.34 5.99 14.78; C67 7.62 6.72 14.82; C68 7.51 8.18 14.95; C69 6.26 8.87 14.98; C70 4.98 8.16 14.92; C71 5.08 6.69 14.86; H72 4.98 4.06 14.33; H73 7.03 4.20 15.48; H74 8.39 6.26 15.45; H75 8.39 8.71 15.30; H76 6.25 9.89 15.35; H77 4.20 8.55 15.58; H78 4.22 6.12 15.17", "the path's end": "Pt56 4.09 3.95 12.88; Pt57 5.45 6.34 12.74; Pt58 4.18 8.74 13.03; Pt60 6.91 3.99 12.96; Pt61 8.36 6.49 12.84; Pt62 6.98 8.94 12.91; N65 6.83 4.65 14.96; C66 6.66 6.01 14.89; C67 7.83 6.89 14.87; C68 7.58 8.33 14.95; C69 6.26 8.88 14.98; C70 5.07 8.03 14.92; C71 5.33 6.58 14.83; H72 4.02 3.80 14.41; H73 7.80 4.46 15.24; H74 8.70 6.53 15.43; H75 8.40 8.96 15.28; H76 6.14 9.90 15.33; H77 4.25 8.33 15.57; H78 4.54 5.92 15.20"}, "notes_on_the_results": {"doubts": ["The program warned of the electronic state or energy of the surface before the step (unconfirmed nonmagnetic state).", "The program warned of the electronic state or energy of the path's start (unconfirmed nonmagnetic state).", "The program warned of the electronic state or energy of the saddle (unconfirmed nonmagnetic state).", "The program warned of the electronic state or energy of the path's end (unconfirmed nonmagnetic state)."]}}, {"sort": "scission of one of its C–H bonds", "equation": "aniline → C₆H₆N* + H*, by C–H scission", "reacting_bonds": {"where_the_path's_search_began": "at a C bonded to two C and one H, over one Pt atom", "bonds_to_break": ["C70–H77"], "pairs_that_the_search_drew_together": ["H77–Pt58", "C70–Pt58"]}, "outcome": "One saddle was found on the path. The product has a lower form, which a learned potential found and DFT relaxed, and the way to it wasn't calculated. The reaction energy is that form's.", "doubts": ["Some of these results are doubtful; see the notes after them."], "values": [{"quantity": "barrier, from the bound molecule to the highest saddle", "eV": {"r²SCAN+rVV10": 1.48, "optB88-vdW": 1.58, "rev-vdW-DF2": 1.5, "RPBE": 1.6, "r²SCAN+rVV10 on a finer k-mesh": 1.46}, "agreement": "The slab's 3 methods with dispersion span 0.10 eV, or 7% of r²SCAN+rVV10's value."}, {"quantity": "energy of the highest saddle, from the reactants apart", "eV": {"r²SCAN+rVV10": -1.19, "optB88-vdW": -0.41, "rev-vdW-DF2": -0.67, "RPBE": 1.41, "r²SCAN+rVV10 on a finer k-mesh": -1.28}, "agreement": "The slab's 3 methods with dispersion agree on the sign, and span 0.78 eV, or 66% of r²SCAN+rVV10's value. RPBE, without dispersion, has the opposite sign to r²SCAN+rVV10."}, {"quantity": "reaction energy with all the products on the surface, from the reactants apart", "eV": {"r²SCAN+rVV10": -1.84, "optB88-vdW": -0.99, "rev-vdW-DF2": -1.25, "RPBE": 0.81, "r²SCAN+rVV10 on a finer k-mesh": -1.94}, "agreement": "The slab's 3 methods with dispersion agree on the sign, and span 0.85 eV, or 46% of r²SCAN+rVV10's value. RPBE, without dispersion, has the opposite sign to r²SCAN+rVV10."}], "notes": ["r²SCAN+rVV10 on a finer k-mesh's values are less sure, since the program warned of the path's start, the saddle, the path's end and the settled product (unconfirmed nonmagnetic state).", "In r²SCAN+rVV10 on a finer k-mesh the atoms' moments differ much from r²SCAN+rVV10's in the surface before the step."], "states": [{"state": "the saddle", "is": "a saddle", "energy_eV": -1.19, "lengths_Å": {"C70–H77": 1.71, "H77–Pt58": 1.59, "C70–Pt58": 2.05}, "imaginary_wavenumber_per_cm": 820, "bonded_neighbours_Å": {"Pt58": "H77 1.59, C70 2.05, 9 Pt at 2.72 to 3.04", "C70": "C69 1.44, C71 1.45, Pt58 2.05", "H77": "Pt58 1.59"}, "bader_charges_e": {"Pt58": 0.04, "C70": -0.11, "H77": 0.08, "sum over the atoms from the gas": 0.31}, "work_function_eV": 4.14, "dipole_e_Å": 0.98, "other_bonds_since_the_reactants": "Pt57–C71, Pt61–C67, Pt62–C68 and Pt62–C69 formed"}, {"state": "the settled product", "bonded_neighbours_Å": {"Pt58": "C70 1.98, 9 Pt at 2.68 to 3.06", "C70": "C69 1.45, C71 1.46, Pt58 1.98, Pt57 2.50", "H77": "Pt64 1.83, Pt52 1.86, Pt63 1.86"}, "bader_charges_e": {"Pt58": 0.09, "C70": -0.1, "H77": -0.07}, "work_function_eV": 4.24, "dipole_e_Å": 0.92}], "notes_on_the_results": {"doubts": ["The program warned of the electronic state or energy of the surface before the step (unconfirmed nonmagnetic state).", "The program warned of the electronic state or energy of the path's start (unconfirmed nonmagnetic state).", "The program warned of the electronic state or energy of the saddle (unconfirmed nonmagnetic state).", "The program warned of the electronic state or energy of the path's end (unconfirmed nonmagnetic state).", "The program warned of the electronic state or energy of the settled product (unconfirmed nonmagnetic state)."]}}], "rates": {"about": "Rates are by transition-state theory, from each named method's energies on r²SCAN+rVV10's structures, with a value for each temperature. The spread is the range of the methods' logarithms. rev-vdW-DF2 and optB88-vdW are close kin, so their agreement shows little. Gases are ideal, with their translation, rigid rotation, symmetry number and spin. Calculated vibrations are r²SCAN+rVV10's harmonic ones, of the whole molecule and of the surface's light atoms that it engages. A small imaginary one counts as real, and any under 50 cm⁻¹ is raised to that. Estimated vibrations come from a rule of ours, which turns a gas's rigid motions into soft vibrations and is fitted to calculated ones, so their prefactors are only typical ones. On 919 calculated states, most of them outside that fit, it misses the free energy's thermal part by 12% on average (about 13-fold in a rate at 280 °C), and by far more with bulky ligands, so it's shifted to match a like calculated state where there is one. Every site is taken to cover 0.2 nm², to match the calculated one, to ignore its neighbours and to trap each molecule that strikes it while it's empty. Desorption follows from that by detailed balance. “At once” marks a constant over kT/h, about 10¹³ s⁻¹, where this theory fails and no spread is given. A reaction's rate is how fast an unreacted site is converted for good, if that were its only reaction. A product can fall back until its by-product leaves, or until a further step uses it up, which is assumed to take a second. Only the time that a site spends unreacted is counted, so a rate can exceed that step's. An H atom that splits off an arriving molecule on a metal is assumed not to return. The rate includes the wait for a molecule, so it can't exceed the collisions, and methods that all reach that limit may still differ on the barrier. Tunnelling, other conformers and a weakly bound molecule's free gliding are left out, so the spread isn't the whole error. These are single steps on an ideal face, and not rates of growth.", "celsius": [150, 250, 350, 450], "gas_pressure_Pa": 10, "log10_collisions_with_a_site_per_second": [4.4, 4.4, 4.3, 4.3], "the_whole_molecule": {"vibrations": "calculated", "entropy_of_adsorption_J_per_mol_K_at_250_C_and_1_bar": -221, "desorption": {"log10_prefactor_per_second_at_250_C": 19.7, "arrhenius_activation_energy_eV_at_250_C": {"r²SCAN+rVV10": 2.62, "rev-vdW-DF2": 2.12, "optB88-vdW": 1.95}, "log10_rate_constant_per_second": {"r²SCAN+rVV10": [-11.6, -5.6, -1.5, 1.4], "rev-vdW-DF2": [-5.6, -0.7, 2.5, 4.9], "optB88-vdW": [-3.5, 0.9, 3.9, 6.1], "spread": [8.1, 6.5, 5.4, 4.7]}}, "log10_share_of_sites_taken_if_it_did_not_react": {"r²SCAN+rVV10": [0.0, 0.0, 0.0, 0.0], "rev-vdW-DF2": [0.0, 0.0, 0.0, -0.7], "optB88-vdW": [0.0, 0.0, -0.1, -1.8], "spread": [0.0, 0.0, 0.1, 1.8]}}, "reactions": [{"equation": "aniline → NHPh* + H*, by N–H scission", "note": "By r²SCAN+rVV10 at 150 °C its H could return within a second, so its rate holds only if that H is carried off.", "vibrations": "calculated", "over_its_transition_state_from_the_bound_molecule": {"log10_prefactor_per_second_at_250_C": 12.5, "arrhenius_activation_energy_eV_at_250_C": {"r²SCAN+rVV10": 0.88, "rev-vdW-DF2": 0.87, "optB88-vdW": 0.95}, "log10_rate_constant_per_second": {"r²SCAN+rVV10": [2.0, 4.0, 5.4, 6.4], "rev-vdW-DF2": [2.2, 4.1, 5.5, 6.5], "optB88-vdW": [1.2, 3.4, 4.8, 5.9], "spread": [1.0, 0.7, 0.7, 0.6]}}, "log10_reverse_rate_constant_per_second": {"r²SCAN+rVV10": [7.8, 8.7, 9.3, 9.8], "rev-vdW-DF2": [9.0, 9.7, 10.2, 10.5], "optB88-vdW": [8.3, 9.1, 9.7, 10.1], "spread": [1.2, 1.0, 0.9, 0.7]}, "log10_chance_that_a_colliding_molecule_reacts_before_it_leaves": {"r²SCAN+rVV10": [0.0, 0.0, 0.0, 0.0], "rev-vdW-DF2": [0.0, 0.0, 0.0, 0.0], "optB88-vdW": [0.0, 0.0, 0.0, -0.4], "spread": [0.0, 0.0, 0.0, 0.4]}, "log10_rate_per_site_per_second_if_it_were_the_only_reaction": {"r²SCAN+rVV10": [2.0, 3.8, 4.3, 4.3], "rev-vdW-DF2": [2.2, 3.9, 4.3, 4.3], "optB88-vdW": [1.2, 3.3, 4.2, 3.9], "spread": [1.0, 0.6, 0.1, 0.4]}}, {"equation": "aniline → C₆H₆N* + H*, by C–H scission", "note": "By r²SCAN+rVV10 at 150 °C its H could return within a second, so its rate holds only if that H is carried off.", "vibrations": "calculated and estimated", "over_its_transition_state_from_the_bound_molecule": {"log10_prefactor_per_second_at_250_C": 12.5, "log10_rate_constant_per_second": {"r²SCAN+rVV10": [-2.8, 0.1, 2.1, 3.5], "rev-vdW-DF2": [-3.1, -0.1, 1.9, 3.4], "optB88-vdW": [-4.1, -0.9, 1.2, 2.8], "spread": [1.3, 1.0, 0.9, 0.7]}}, "log10_rate_per_site_per_second_if_it_were_the_only_reaction": {"r²SCAN+rVV10": [-2.8, 0.1, 2.1, 3.5], "rev-vdW-DF2": [-3.1, -0.1, 1.9, 2.7], "optB88-vdW": [-4.1, -0.9, 1.1, 1.1], "spread": [1.3, 1.0, 1.0, 2.4]}}]}, "notes_on_the_results": {"doubts": ["The program warned of the electronic state or energy of the surface alone (unconfirmed nonmagnetic state).", "The program warned of the electronic state or energy of the bound molecule (unconfirmed nonmagnetic state)."]}, "run_times": ["placing of the adsorbate's starts, by geometry alone: 3 s on 4 vCPUs (Intel Xeon).", "relaxations with a learned potential, and not DFT, 2 runs (78 atoms): 2 to 25 s each on one shared H100.", "anneals by molecular dynamics, and relaxations with a learned potential, and not DFT, 3 runs (78 atoms): 12 to 34 s each on one shared H100.", "search for poses with the learned potential PET-MAD-S 1.6.0 and D3 (78 atoms): 1,264 s on 16 vCPUs (AMD EPYC).", "r²SCAN+rVV10 relaxation, with the learned potential PET-MAD choosing the steps, 9 runs (64 to 78 atoms): 112 to 895 s each on 16 vCPUs (AMD EPYC, Intel Xeon).", "r²SCAN+rVV10 single point, with a search for lower electronic states, 10 runs (64 to 78 atoms): 1,765 to 3,398 s each on 16 vCPUs (AMD EPYC, Intel Xeon).", "r²SCAN+rVV10 relaxation of a molecule in the DFT code, with the learned potential PET-MAD choosing the steps (14 atoms): 22 s on 8 vCPUs (AMD EPYC).", "r²SCAN+rVV10 single point of a molecule in the DFT code, with a search for lower electronic states, 2 runs (14 atoms): 69 to 82 s each on 8 vCPUs (AMD EPYC, Intel Xeon).", "search for the step's paths with the learned potential PET-MAD and D3(BJ), 2 runs (78 atoms): 1,370 to 2,297 s each on 16 vCPUs (AMD EPYC).", "r²SCAN+rVV10 search for saddles and their ends in the DFT code, with the learned potential PET-MAD choosing the steps, 2 runs (78 atoms): 3,735 to 3,751 s each on 16 vCPUs (AMD EPYC).", "rev-vdW-DF2 single point of a molecule in the DFT code, with a search for lower electronic states (14 atoms): 47 s on 8 vCPUs (Intel Xeon).", "optB88-vdW single point of a molecule in the DFT code, with a search for lower electronic states (14 atoms): 49 s on 8 vCPUs (Intel Xeon).", "RPBE single point of a molecule in the DFT code, with a search for lower electronic states (14 atoms): 26 s on 8 vCPUs (Intel Xeon).", "rev-vdW-DF2 single point, with a search for lower electronic states, 3 runs (64 to 78 atoms): 295 to 673 s each on 16 vCPUs (AMD EPYC, Intel Xeon).", "optB88-vdW single point, with a search for lower electronic states, 3 runs (64 to 78 atoms): 292 to 646 s each on 16 vCPUs (AMD EPYC).", "RPBE single point, with a search for lower electronic states, 3 runs (64 to 78 atoms): 306 to 584 s each on 16 vCPUs (AMD EPYC).", "a run of the DFT code that needed more memory, 2 runs (64 to 78 atoms): 2,128 to 3,371 s each on 32 vCPUs (Intel Xeon).", "r²SCAN+rVV10 single point, with a search for lower electronic states, 2 runs (64 to 78 atoms): 2,250 to 3,099 s each on 60 vCPUs (Intel Xeon).", "rev-vdW-DF2 single points on 3 structures in the DFT code, with a search for lower electronic states, 2 runs (78 atoms): 1,817 to 1,886 s each on 16 vCPUs (AMD EPYC).", "optB88-vdW single points on 3 structures in the DFT code, with a search for lower electronic states, 2 runs (78 atoms): 1,818 to 2,782 s each on 16 vCPUs (AMD EPYC, Intel Xeon).", "RPBE single points on 3 structures in the DFT code, with a search for lower electronic states, 2 runs (78 atoms): 1,727 to 1,767 s each on 16 vCPUs (AMD EPYC).", "r²SCAN+rVV10 single points on 3 structures in the DFT code, with a search for lower electronic states, 2 runs (78 atoms): 7,696 to 11,200 s each on 32 vCPUs (AMD EPYC, Intel Xeon).", "r²SCAN+rVV10 force constants by finite differences in the DFT code, 3 runs (78 atoms): 5,232 to 11,249 s each on 16 vCPUs (AMD EPYC, Intel Xeon).", "r²SCAN+rVV10 force constants by finite differences in the DFT code (14 atoms): 980 s on 8 vCPUs (Intel Xeon).", "r²SCAN+rVV10 single point, with a search for lower electronic states (78 atoms): 3,682 s on 32 vCPUs (Intel Xeon)."]}